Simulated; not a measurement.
{"formula": "Ag6MgS4", "space_group": "P4_2/nmc", "property": "orbital make-up of the electronic states", "method": {"name": "r²SCAN, with Löwdin's projections of the states", "program": "our DFT code", "known_error": "In our tests on 61 crystals, our DFT code and VASP agreed within 0.05 eV on a centre and 1 point on a share nine times in ten, but another choice of orbitals often changes a share by 10 to 60% of itself, and typically moves a centre by 0.1 eV, or by 0.3 for an early metal's d and 0.7 for a metal's p."}, "notes": ["Our DFT code projects the states on free atoms' orbitals, made orthogonal by Löwdin's method, and our own script averages over energy, so counts and shares are approximate.", "A shell's centre is the mean energy of the middle 80% of its filled states, over all its element's atoms, and its marks are the means around their 10% and 90% points. Its count includes its share of the bonds, so a formally empty shell has one too.", "Energies are from the valence-band top, and states are counted down to −12 eV, or −17 for S 3p. A shell may have gaps between its marks, so its centre is a mean and needn't be a level. Weight in a distant band can pull a mark far out, and the centre too.", "The shares of the highest filled and the lowest empty state are means over any states that are degenerate with them. Those within 0.3 eV can differ, since a flatter band nearby can outweigh that state.", "The remaining notes are on the crystal's structure and ground state.", "r²SCAN puts Cu's and Ag's filled d levels too high, so such a compound's gap is typically 0.6 to 1.1 eV too narrow, and can close."], "caution": "Some of these results are doubtful; see the notes after them.", "structure": {"origin_choice": 2, "cell": {"a": 8.594, "c": 6.424}, "sites": [["Ag", "4d", 0.25, 0.25, 0.1167], ["Ag", "8f", 0.5659, 0.4341, 0.25], ["Mg", "2a", 0.75, 0.25, 0.75], ["S", "8g", 0.25, 0.5184, 0.0386]], "relaxed_in": "r²SCAN", "starting_structure": "a calculated one from the Alexandria database"}, "values": {"filled_shells": {"Ag 4d": {"electrons_per_atom": 9.8, "centre_eV": -3.62, "lower_mark_eV": -5.0, "upper_mark_eV": -2.1}, "S 3p": {"electrons_per_atom": 5.1, "centre_eV": -3.14, "lower_mark_eV": -5.5, "upper_mark_eV": -0.8}}, "shares_within_0.3_eV_of_the_valence_band_top_percent": {"S 3p": 60, "Ag 4d": 34, "the rest": 6}, "shares_within_0.3_eV_of_the_conduction_band_bottom_percent": {"Ag 4d": 14, "S 3p": 13, "the rest": 73}, "shares_of_the_highest_filled_state_percent": {"S 3p": 62, "Ag 4d": 34, "the rest": 4}, "shares_of_the_lowest_empty_state_percent": {"Ag 4d": 15, "S 3p": 6, "the rest": 78}}, "ground_state": {"method": "r²SCAN", "program": "our DFT code", "energy_above_hull_meV_per_atom": 49, "magnetic_order": "none"}, "notes_on_the_results": {"notes": ["The rest of the states lies in shells that aren't named, such as most elements' outer s, or in no orbital, as between the atoms. At the conduction-band bottom it is so large that the named shells are a poor description. Most metals' empty p shells aren't projected on, so their neighbours' counts and shares take in part of that weight."]}, "run_times": {"this_property": ["Our DFT code, r²SCAN single point with density of states (22 atoms, 80 k-points, 441-point k-mesh for the density of states): 32 s on 16 vCPUs (AMD EPYC)."]}}